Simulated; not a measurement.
{"formula": "SrPt4As6", "space_group": "C2/c", "property": "effective masses", "method": {"name": "r²SCAN without spin–orbit coupling or phonons, as the bare bands' conductivity masses, averaged over each edge's carriers at 300 K", "program": "The DFT code and BoltzTraP2 26.3.1"}, "notes": ["A carrier's mass is the harmonic mean over directions.", "The distance to the next band is the least at one k-point, among the states within 0.1 eV of the edge.", "Spin–orbit coupling on its heavy atoms can change the masses markedly.", "Coordinates of k are in the reciprocal axes of the conventional cell."], "caution": "Some of these results are doubtful; see the notes after them.", "structure": {"cell": {"a": 8.641, "b": 8.371, "c": 12.042, "beta": 90.9}, "sites": [["Sr", "4e", 0, 0.0941, 0.25], ["Pt", "4a", 0, 0, 0], ["Pt", "4b", 0, 0.5, 0], ["Pt", "8f", 0.2158, 0.2099, 0.7503], ["As", "8f", 0.1157, 0.4809, 0.6918], ["As", "8f", 0.1313, 0.2462, 0.9454], ["As", "8f", 0.2484, 0.3709, 0.4436]], "relaxed_in": "r²SCAN", "starting_structure": "a calculated one from the Materials Project"}, "values": {"electron_mass_mₑ": 0.29, "electron_masses_by_direction_mₑ": {"at 15° from [101]": 0.16, "along b": 0.37, "at 20° from a": 0.68}, "electron_density_of_states_mass_mₑ": 0.55, "effective_density_of_conduction_states_at_300_K_per_cm3": 1e+19, "conduction_bottom_at": "near k = (0.5, 0, 0)", "distance_to_the_next_conduction_band_eV": 0.78, "hole_mass_mₑ": 0.45, "hole_masses_by_direction_mₑ": {"at 27° from a": 0.37, "along b": 0.39, "at 8° from [101]": 0.74}, "hole_density_of_states_mass_mₑ": 0.93, "effective_density_of_valence_states_at_300_K_per_cm3": 2.3e+19, "valence_top_at": "near k = (0.73, 0, 0)", "distance_to_the_next_valence_band_eV": 0.25}, "ground_state": {"method": "r²SCAN", "program": "dft", "energy_above_hull_meV_per_atom": 0, "magnetic_order": "none"}, "notes_on_the_results": {"notes": ["The gap of these bands, 0.27 eV, is well under HSE06's with spin–orbit coupling, 0.50, so a light band's mass is probably too light.", "The remaining notes are on the crystal's structure and ground state.", "The ground state's band edges weren't searched for again with spin–orbit coupling, so its gap with that may be too wide.", "In r²SCAN, a gap as narrow as this crystal's is often half the real one, or less."], "on_the_method": {"known_error": "These bands' gap is far from HSE06's, which our tests don't cover, and a light band's mass can then be off by a factor of two or more."}}, "run_times": {"this_property": ["r²SCAN single point with band energies, 7 runs (22 atoms, 75 k-points): from 14 s (bands at 2 k-points) to 73 s (bands at 320 k-points) on 16 vCPUs (AMD EPYC), summing to 5.9 min.", "BoltzTraP2, band interpolation and Boltzmann transport (22 atoms, 5 bands, 813 irreducible k-points): 20 s on 4 vCPUs (AMD EPYC).", "Together these used 95 vCPU-minutes."]}}